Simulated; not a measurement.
{"formula": "RbLiO", "space_group": "Pnma", "property": "electronic permittivity and Born charges", "method": {"name": "HSE06 perturbation theory, with the ions held, on the structure from r²SCAN", "program": "dft", "known_error": "In our tests of HSE06 on 19 crystals without moments, the electronic permittivity was typically 2% from the measured one, and at worst 35% too low."}, "notes": ["The indices and the reflectance, at normal incidence, hold well below the gap and above the vibrations, and the polarisability is by Clausius and Mossotti's relation. A single permittivity is a mean over directions, and the single index and the reflectance follow from the mean electronic permittivity. The principal indices are listed lowest first, and the birefringence is their spread.", "Tensors have x along a and y in the plane of a and b, and a Born tensor is that of the atom at its site's listed position, with a row for each direction of the field.", "The structure's stability wasn't tested in HSE06.", "The remaining notes are on the crystal's structure and ground state.", "The gap in r²SCAN is typically 20 to 30% too narrow, by our tests."], "values": {"electronic_permittivity": 2.83, "refractive_index": 1.68, "principal_refractive_indices": [1.632, 1.679, 1.731], "birefringence": 0.098, "reflectance_below_the_gap": 0.065, "electronic_polarisability_Å3_per_formula_unit": 4.57, "electronic_permittivity_tensor": [[2.82, 0, 0], [0, 2.66, 0], [0, 0, 2.99]], "born_charges_e": [{"site": "Rb", "mean": 1.15, "tensor": [[1.19, 0, -0.06], [0, 1.07, 0], [-0.03, 0, 1.19]]}, {"site": "Li", "mean": 0.84, "tensor": [[0.88, 0, -0.11], [0, 0.97, 0], [-0.12, 0, 0.66]]}, {"site": "O", "mean": -1.99, "tensor": [[-2.07, 0, -0.07], [0, -2.04, 0], [-0.08, 0, -1.85]]}]}, "structure": {"cell": {"a": 6.525, "b": 3.494, "c": 8.88}, "sites": [["Rb", "4c", 0.0027, 0.25, 0.1789], ["Li", "4c", 0.3977, 0.25, 0.0023], ["O", "4c", 0.187, 0.25, 0.5478]], "relaxed_in": "r²SCAN", "starting_structure": "a measured one from the Crystallography Open Database"}, "ground_state": {"method": "r²SCAN", "program": "dft", "energy_above_hull_meV_per_atom": 0, "magnetic_order": "none"}, "run_times": {"this_property": ["HSE06 single point (12 atoms, 16 k-points): 4 s on 16 vCPUs (AMD EPYC).", "HSE06 DFPT permittivity and Born charges with their ground state (12 atoms, 16 k-points, 64-point k-mesh for the field's response in a reduced basis, 240-point k-mesh for the sum of the electric susceptibility, 16-point k-mesh for the exact exchange in that response): 11 min on 32 vCPUs (AMD EPYC).", "Together these used 5.7 vCPU-hours."]}}